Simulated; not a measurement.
{"series": "Gases splitting across Si–N in amorphous Hf₂Si₂O₅N₂", "what_changes": "the gas", "about": "These values are gathered from the members' own records, and the series may have further members that aren't given here. A pair of members is compared in the methods that have both. The methods disagree on it if two put it in opposite orders, each by more than any stated margin, and it's otherwise too close to tell if one is within that margin. Signs are counted likewise. A percentage is null where the mean size is within the margin. Agreement between methods doesn't show that they're right.", "quantities": [{"quantity": "the lowest top over the free gas, in eV", "methods_and_checks": ["Plane-wave PAW DFT in VASP 6.6.1, at Γ, in periodic amorphous cells with no surface, which a learned potential quenched or annealed and DFT relaxed. The learned potential PET-MAD searched the bonds, and r²SCAN+rVV10 repeated a few. The other methods are single points at its structures. A molecule H–Y splits across a bond M–X, to give M–Y and X–H. It reacts, with no second one to help it, and energies have no zero-point term. A top is a path's highest saddle, and its barrier counts from the lowest minimum found before it, inside the film. A lowest value is among the few bonds that DFT repeated, and a typical one is a mean over about three near the potential's median. Energies over the free gas include the strain of making room in a cell of fixed volume, which a surface would spare, and which can outweigh the bonds' own energies in a dense film or for a large molecule. At a metal, Y usually ends among several cations, of which M is only one and needn't be the nearest, so a film's different bonds can give much the same products. In a silicate X may have no second Si, so that the reaction there cuts no bridge between two Si. These reactions missed our thin check against measurements: the lowest energies of reaction were about 1.1 eV (530%) too low, the measured ones lay between our lowest and typical ones, and one of three orders was wrong. In small molecules all four functionals put such tops about 0.2 eV (15%) under CCSD(T)'s, so their agreement doesn't bound the error. A typical value is also unsure by about 0.2 eV (11 to 27%), from the choice of bonds. In films with a metal, a harder search moved values by up to 0.4 eV (about half their size), and a large molecule's typical ones by far more."], "members": [{"member": "H₂", "note": "M and X stay bonded. The path's stretches weren't all joined by saddles' own descents, so it may have a further hump. The path's own end is only 0.09 eV under its top, so the way on to the products' lowest form may pass higher.", "r²SCAN+rVV10": 1.34, "r²SCAN": 1.48, "rev-vdW-DF2": 1.4, "PBE0-D3(BJ)": 1.24}, {"member": "NH₃", "note": "The path's stretches weren't all joined by saddles' own descents, so it may have a further hump.", "r²SCAN+rVV10": -0.18, "r²SCAN": 0.12, "rev-vdW-DF2": -0.01, "PBE0-D3(BJ)": -0.27}, {"member": "H₂O", "r²SCAN+rVV10": -0.28, "r²SCAN": -0.01, "rev-vdW-DF2": -0.12, "PBE0-D3(BJ)": -0.2}, {"member": "HF", "note": "Of the 5 bonds studied, the molecule splits at another bond first at 3 and falls apart with no barrier once it's put there at 1. The lowest start with no barrier lies about 0.2 eV under the free gas, in r²SCAN+rVV10. By the potential, the molecule splits at another bond first at 4 of 24 random bonds, so it may have easier ways to react."}, {"member": "HCl", "note": "Of the 5 bonds studied, the molecule splits at another bond first at 1 and falls apart with no barrier once it's put there at 1. The lowest start with no barrier lies about 1.7 eV over the free gas, in r²SCAN+rVV10. M and X stay bonded.", "r²SCAN+rVV10": 0.76, "r²SCAN": 1.13, "rev-vdW-DF2": 0.9, "PBE0-D3(BJ)": 0.77}, {"member": "HBr", "note": "Of the 5 bonds studied, the molecule splits at another bond first at 2 and falls apart with no barrier once it's put there at 1. The lowest start with no barrier lies about 2.5 eV over the free gas, in r²SCAN+rVV10. M and X stay bonded. The path's stretches weren't all joined by saddles' own descents, so it may have a further hump.", "r²SCAN+rVV10": 1.78, "r²SCAN": 2.22, "rev-vdW-DF2": 1.89, "PBE0-D3(BJ)": 1.69}], "agreement": {"margin": 0.1, "all methods": {"on_each_member's_sign": {"agree": 3, "disagree": 1, "too_close_to_tell": 1}, "on_each_pair's_order": {"agree": 9, "disagree": 0, "too_close_to_tell": 1}}, "r²SCAN against r²SCAN+rVV10": {"on_each_member's_sign": {"agree": 3, "disagree": 1, "too_close_to_tell": 1}, "on_each_pair's_order": {"agree": 9, "disagree": 0, "too_close_to_tell": 1}, "mean_difference": 0.304, "mean_absolute_difference_as_percent_of_the_mean_size": 35.0, "mean_absolute_difference_in_changes_between_members_as_percent_of_their_mean_size": 12.4}, "rev-vdW-DF2 against r²SCAN+rVV10": {"on_each_member's_sign": {"agree": 4, "disagree": 0, "too_close_to_tell": 1}, "on_each_pair's_order": {"agree": 9, "disagree": 0, "too_close_to_tell": 1}, "mean_difference": 0.128, "mean_absolute_difference_as_percent_of_the_mean_size": 14.7, "mean_absolute_difference_in_changes_between_members_as_percent_of_their_mean_size": 4.8}, "PBE0-D3(BJ) against r²SCAN+rVV10": {"on_each_member's_sign": {"agree": 5, "disagree": 0}, "on_each_pair's_order": {"agree": 9, "disagree": 0, "too_close_to_tell": 1}, "mean_difference": -0.038, "mean_absolute_difference_as_percent_of_the_mean_size": 8.5, "mean_absolute_difference_in_changes_between_members_as_percent_of_their_mean_size": 8.2}}}, {"quantity": "the barrier at the bond with the lowest top, in eV", "methods_and_checks": ["Plane-wave PAW DFT in VASP 6.6.1, at Γ, in periodic amorphous cells with no surface, which a learned potential quenched or annealed and DFT relaxed. The learned potential PET-MAD searched the bonds, and r²SCAN+rVV10 repeated a few. The other methods are single points at its structures. A molecule H–Y splits across a bond M–X, to give M–Y and X–H. It reacts, with no second one to help it, and energies have no zero-point term. A top is a path's highest saddle, and its barrier counts from the lowest minimum found before it, inside the film. A lowest value is among the few bonds that DFT repeated, and a typical one is a mean over about three near the potential's median. Energies over the free gas include the strain of making room in a cell of fixed volume, which a surface would spare, and which can outweigh the bonds' own energies in a dense film or for a large molecule. At a metal, Y usually ends among several cations, of which M is only one and needn't be the nearest, so a film's different bonds can give much the same products. In a silicate X may have no second Si, so that the reaction there cuts no bridge between two Si. These reactions missed our thin check against measurements: the lowest energies of reaction were about 1.1 eV (530%) too low, the measured ones lay between our lowest and typical ones, and one of three orders was wrong. In small molecules all four functionals put such tops about 0.2 eV (15%) under CCSD(T)'s, so their agreement doesn't bound the error. A typical value is also unsure by about 0.2 eV (11 to 27%), from the choice of bonds. In films with a metal, a harder search moved values by up to 0.4 eV (about half their size), and a large molecule's typical ones by far more."], "members": [{"member": "H₂", "note": "M and X stay bonded. The path's stretches weren't all joined by saddles' own descents, so it may have a further hump. The path's own end is only 0.09 eV under its top, so the way on to the products' lowest form may pass higher.", "r²SCAN+rVV10": 1.27, "r²SCAN": 1.28, "rev-vdW-DF2": 1.26, "PBE0-D3(BJ)": 1.22}, {"member": "NH₃", "note": "The path's stretches weren't all joined by saddles' own descents, so it may have a further hump.", "r²SCAN+rVV10": 0.41, "r²SCAN": 0.39, "rev-vdW-DF2": 0.38, "PBE0-D3(BJ)": 0.28}, {"member": "H₂O", "r²SCAN+rVV10": 0.17, "r²SCAN": 0.17, "rev-vdW-DF2": 0.13, "PBE0-D3(BJ)": 0.21}, {"member": "HF", "note": "Of the 5 bonds studied, the molecule splits at another bond first at 3 and falls apart with no barrier once it's put there at 1. By the potential, the molecule splits at another bond first at 4 of 24 random bonds, so it may have easier ways to react."}, {"member": "HCl", "note": "Of the 5 bonds studied, the molecule splits at another bond first at 1 and falls apart with no barrier once it's put there at 1. M and X stay bonded.", "r²SCAN+rVV10": 0.63, "r²SCAN": 0.63, "rev-vdW-DF2": 0.62, "PBE0-D3(BJ)": 0.63}, {"member": "HBr", "note": "Of the 5 bonds studied, the molecule splits at another bond first at 2 and falls apart with no barrier once it's put there at 1. M and X stay bonded. The path's stretches weren't all joined by saddles' own descents, so it may have a further hump.", "r²SCAN+rVV10": 1.37, "r²SCAN": 1.38, "rev-vdW-DF2": 1.35, "PBE0-D3(BJ)": 1.35}], "agreement": {"margin": 0.1, "all methods": {"on_each_member's_sign": {"agree": 5, "disagree": 0}, "on_each_pair's_order": {"agree": 8, "disagree": 0, "too_close_to_tell": 2}}, "r²SCAN against r²SCAN+rVV10": {"on_each_member's_sign": {"agree": 5, "disagree": 0}, "on_each_pair's_order": {"agree": 9, "disagree": 0, "too_close_to_tell": 1}, "mean_difference": 0.0, "mean_absolute_difference_as_percent_of_the_mean_size": 1.0, "mean_absolute_difference_in_changes_between_members_as_percent_of_their_mean_size": 2.1}, "rev-vdW-DF2 against r²SCAN+rVV10": {"on_each_member's_sign": {"agree": 5, "disagree": 0}, "on_each_pair's_order": {"agree": 9, "disagree": 0, "too_close_to_tell": 1}, "mean_difference": -0.022, "mean_absolute_difference_as_percent_of_the_mean_size": 2.9, "mean_absolute_difference_in_changes_between_members_as_percent_of_their_mean_size": 2.5}, "PBE0-D3(BJ) against r²SCAN+rVV10": {"on_each_member's_sign": {"agree": 5, "disagree": 0}, "on_each_pair's_order": {"agree": 8, "disagree": 0, "too_close_to_tell": 2}, "mean_difference": -0.032, "mean_absolute_difference_as_percent_of_the_mean_size": 6.2, "mean_absolute_difference_in_changes_between_members_as_percent_of_their_mean_size": 12.0}}}, {"quantity": "the lowest energy of reaction, in eV", "methods_and_checks": ["Plane-wave PAW DFT in VASP 6.6.1, at Γ, in periodic amorphous cells with no surface, which a learned potential quenched or annealed and DFT relaxed. The learned potential PET-MAD searched the bonds, and r²SCAN+rVV10 repeated a few. The other methods are single points at its structures. A molecule H–Y splits across a bond M–X, to give M–Y and X–H. It reacts, with no second one to help it, and energies have no zero-point term. A top is a path's highest saddle, and its barrier counts from the lowest minimum found before it, inside the film. A lowest value is among the few bonds that DFT repeated, and a typical one is a mean over about three near the potential's median. Energies over the free gas include the strain of making room in a cell of fixed volume, which a surface would spare, and which can outweigh the bonds' own energies in a dense film or for a large molecule. At a metal, Y usually ends among several cations, of which M is only one and needn't be the nearest, so a film's different bonds can give much the same products. In a silicate X may have no second Si, so that the reaction there cuts no bridge between two Si. These reactions missed our thin check against measurements: the lowest energies of reaction were about 1.1 eV (530%) too low, the measured ones lay between our lowest and typical ones, and one of three orders was wrong. In small molecules all four functionals put such tops about 0.2 eV (15%) under CCSD(T)'s, so their agreement doesn't bound the error. A typical value is also unsure by about 0.2 eV (11 to 27%), from the choice of bonds. In films with a metal, a harder search moved values by up to 0.4 eV (about half their size), and a large molecule's typical ones by far more."], "members": [{"member": "H₂", "r²SCAN+rVV10": -1.25, "r²SCAN": -1.14, "rev-vdW-DF2": -1.08, "PBE0-D3(BJ)": -1.36}, {"member": "NH₃", "r²SCAN+rVV10": -1.48, "r²SCAN": -1.17, "rev-vdW-DF2": -1.19, "PBE0-D3(BJ)": -1.54}, {"member": "H₂O", "r²SCAN+rVV10": -2.39, "r²SCAN": -2.15, "rev-vdW-DF2": -2.06, "PBE0-D3(BJ)": -2.32}, {"member": "HF", "r²SCAN+rVV10": -2.62, "r²SCAN": -2.45, "rev-vdW-DF2": -2.24, "PBE0-D3(BJ)": -2.47}, {"member": "HCl", "r²SCAN+rVV10": -1.18, "r²SCAN": -0.83, "rev-vdW-DF2": -0.91, "PBE0-D3(BJ)": -1.29}, {"member": "HBr", "r²SCAN+rVV10": -0.54, "r²SCAN": -0.13, "rev-vdW-DF2": -0.31, "PBE0-D3(BJ)": -0.77}], "agreement": {"margin": 0.1, "all methods": {"on_each_member's_sign": {"agree": 6, "disagree": 0}, "on_each_pair's_order": {"agree": 13, "disagree": 0, "too_close_to_tell": 2}}, "r²SCAN against r²SCAN+rVV10": {"on_each_member's_sign": {"agree": 6, "disagree": 0}, "on_each_pair's_order": {"agree": 13, "disagree": 0, "too_close_to_tell": 2}, "mean_difference": 0.265, "mean_absolute_difference_as_percent_of_the_mean_size": 16.8, "mean_absolute_difference_in_changes_between_members_as_percent_of_their_mean_size": 14.8}, "rev-vdW-DF2 against r²SCAN+rVV10": {"on_each_member's_sign": {"agree": 6, "disagree": 0}, "on_each_pair's_order": {"agree": 14, "disagree": 0, "too_close_to_tell": 1}, "mean_difference": 0.278, "mean_absolute_difference_as_percent_of_the_mean_size": 17.7, "mean_absolute_difference_in_changes_between_members_as_percent_of_their_mean_size": 9.6}, "PBE0-D3(BJ) against r²SCAN+rVV10": {"on_each_member's_sign": {"agree": 6, "disagree": 0}, "on_each_pair's_order": {"agree": 14, "disagree": 0, "too_close_to_tell": 1}, "mean_difference": -0.0483, "mean_absolute_difference_as_percent_of_the_mean_size": 7.7, "mean_absolute_difference_in_changes_between_members_as_percent_of_their_mean_size": 17.5}}}, {"quantity": "a typical top over the free gas, in eV", "methods_and_checks": ["Plane-wave PAW DFT in VASP 6.6.1, at Γ, in periodic amorphous cells with no surface, which a learned potential quenched or annealed and DFT relaxed. The learned potential PET-MAD searched the bonds, and r²SCAN+rVV10 repeated a few. The other methods are single points at its structures. A molecule H–Y splits across a bond M–X, to give M–Y and X–H. It reacts, with no second one to help it, and energies have no zero-point term. A top is a path's highest saddle, and its barrier counts from the lowest minimum found before it, inside the film. A lowest value is among the few bonds that DFT repeated, and a typical one is a mean over about three near the potential's median. Energies over the free gas include the strain of making room in a cell of fixed volume, which a surface would spare, and which can outweigh the bonds' own energies in a dense film or for a large molecule. At a metal, Y usually ends among several cations, of which M is only one and needn't be the nearest, so a film's different bonds can give much the same products. In a silicate X may have no second Si, so that the reaction there cuts no bridge between two Si. These reactions missed our thin check against measurements: the lowest energies of reaction were about 1.1 eV (530%) too low, the measured ones lay between our lowest and typical ones, and one of three orders was wrong. In small molecules all four functionals put such tops about 0.2 eV (15%) under CCSD(T)'s, so their agreement doesn't bound the error. A typical value is also unsure by about 0.2 eV (11 to 27%), from the choice of bonds. In films with a metal, a harder search moved values by up to 0.4 eV (about half their size), and a large molecule's typical ones by far more."], "members": [{"member": "H₂", "note": "It's over 3 bonds. The potential found a path of this reaction's own at only 15 of 24 random bonds. M and X stay bonded at 3 of them. A doubt at one of them: The path's own end is only 0.15 eV under its top, so the way on to the products' lowest form may pass higher.", "r²SCAN+rVV10": 2.65, "r²SCAN": 2.78, "rev-vdW-DF2": 2.58, "PBE0-D3(BJ)": 2.61}, {"member": "NH₃", "note": "It's over 3 bonds. M and X stay bonded at 3 of them. A doubt at one of them: The path's own end is only 0.00 eV under its top, so the way on to the products' lowest form may pass higher.", "r²SCAN+rVV10": 2.12, "r²SCAN": 2.45, "rev-vdW-DF2": 2.1, "PBE0-D3(BJ)": 2.11}, {"member": "H₂O", "note": "It's over 3 bonds. The potential found a path of this reaction's own at only 11 of 24 random bonds. M and X stay bonded at 3 of them. A doubt at one of them: The path's own end is only 0.07 eV under its top, so the way on to the products' lowest form may pass higher.", "r²SCAN+rVV10": 1.58, "r²SCAN": 1.84, "rev-vdW-DF2": 1.58, "PBE0-D3(BJ)": 1.68}, {"member": "HF", "note": "Of the 2 typical bonds studied, the molecule splits at another bond first at 1."}, {"member": "HCl", "note": "Of the 3 typical bonds studied, the molecule splits at another bond first at 1 and falls apart with no barrier once it's put there at 1."}, {"member": "HBr", "note": "Of the 3 typical bonds studied, the molecule splits at another bond first at 1 and falls apart with no barrier once it's put there at 1."}], "agreement": {"margin": 0.1, "all methods": {"on_each_member's_sign": {"agree": 3, "disagree": 0}, "on_each_pair's_order": {"agree": 3, "disagree": 0}}, "r²SCAN against r²SCAN+rVV10": {"on_each_member's_sign": {"agree": 3, "disagree": 0}, "on_each_pair's_order": {"agree": 3, "disagree": 0}, "mean_difference": 0.24, "mean_absolute_difference_as_percent_of_the_mean_size": 11.3, "mean_absolute_difference_in_changes_between_members_as_percent_of_their_mean_size": 18.7}, "rev-vdW-DF2 against r²SCAN+rVV10": {"on_each_member's_sign": {"agree": 3, "disagree": 0}, "on_each_pair's_order": {"agree": 3, "disagree": 0}, "mean_difference": -0.03, "mean_absolute_difference_as_percent_of_the_mean_size": 1.4, "mean_absolute_difference_in_changes_between_members_as_percent_of_their_mean_size": 6.5}, "PBE0-D3(BJ) against r²SCAN+rVV10": {"on_each_member's_sign": {"agree": 3, "disagree": 0}, "on_each_pair's_order": {"agree": 3, "disagree": 0}, "mean_difference": 0.0167, "mean_absolute_difference_as_percent_of_the_mean_size": 2.4, "mean_absolute_difference_in_changes_between_members_as_percent_of_their_mean_size": 13.1}}}, {"quantity": "a typical barrier, in eV", "methods_and_checks": ["Plane-wave PAW DFT in VASP 6.6.1, at Γ, in periodic amorphous cells with no surface, which a learned potential quenched or annealed and DFT relaxed. The learned potential PET-MAD searched the bonds, and r²SCAN+rVV10 repeated a few. The other methods are single points at its structures. A molecule H–Y splits across a bond M–X, to give M–Y and X–H. It reacts, with no second one to help it, and energies have no zero-point term. A top is a path's highest saddle, and its barrier counts from the lowest minimum found before it, inside the film. A lowest value is among the few bonds that DFT repeated, and a typical one is a mean over about three near the potential's median. Energies over the free gas include the strain of making room in a cell of fixed volume, which a surface would spare, and which can outweigh the bonds' own energies in a dense film or for a large molecule. At a metal, Y usually ends among several cations, of which M is only one and needn't be the nearest, so a film's different bonds can give much the same products. In a silicate X may have no second Si, so that the reaction there cuts no bridge between two Si. These reactions missed our thin check against measurements: the lowest energies of reaction were about 1.1 eV (530%) too low, the measured ones lay between our lowest and typical ones, and one of three orders was wrong. In small molecules all four functionals put such tops about 0.2 eV (15%) under CCSD(T)'s, so their agreement doesn't bound the error. A typical value is also unsure by about 0.2 eV (11 to 27%), from the choice of bonds. In films with a metal, a harder search moved values by up to 0.4 eV (about half their size), and a large molecule's typical ones by far more."], "members": [{"member": "H₂", "note": "It's over 3 bonds. The potential found a path of this reaction's own at only 15 of 24 random bonds. M and X stay bonded at 3 of them. A doubt at one of them: The path's own end is only 0.15 eV under its top, so the way on to the products' lowest form may pass higher.", "r²SCAN+rVV10": 2.52, "r²SCAN": 2.53, "rev-vdW-DF2": 2.42, "PBE0-D3(BJ)": 2.52}, {"member": "NH₃", "note": "It's over 3 bonds. M and X stay bonded at 3 of them. A doubt at one of them: The path's own end is only 0.00 eV under its top, so the way on to the products' lowest form may pass higher.", "r²SCAN+rVV10": 3.11, "r²SCAN": 3.12, "rev-vdW-DF2": 2.96, "PBE0-D3(BJ)": 3.13}, {"member": "H₂O", "note": "It's over 3 bonds. The potential found a path of this reaction's own at only 11 of 24 random bonds. M and X stay bonded at 3 of them. A doubt at one of them: The path's own end is only 0.07 eV under its top, so the way on to the products' lowest form may pass higher.", "r²SCAN+rVV10": 2.71, "r²SCAN": 2.71, "rev-vdW-DF2": 2.55, "PBE0-D3(BJ)": 2.72}, {"member": "HF", "note": "Of the 2 typical bonds studied, the molecule splits at another bond first at 1."}, {"member": "HCl", "note": "Of the 3 typical bonds studied, the molecule splits at another bond first at 1 and falls apart with no barrier once it's put there at 1."}, {"member": "HBr", "note": "Of the 3 typical bonds studied, the molecule splits at another bond first at 1 and falls apart with no barrier once it's put there at 1."}], "agreement": {"margin": 0.1, "all methods": {"on_each_member's_sign": {"agree": 3, "disagree": 0}, "on_each_pair's_order": {"agree": 3, "disagree": 0}}, "r²SCAN against r²SCAN+rVV10": {"on_each_member's_sign": {"agree": 3, "disagree": 0}, "on_each_pair's_order": {"agree": 3, "disagree": 0}, "mean_difference": 0.00667, "mean_absolute_difference_as_percent_of_the_mean_size": 0.2, "mean_absolute_difference_in_changes_between_members_as_percent_of_their_mean_size": 1.7}, "rev-vdW-DF2 against r²SCAN+rVV10": {"on_each_member's_sign": {"agree": 3, "disagree": 0}, "on_each_pair's_order": {"agree": 3, "disagree": 0}, "mean_difference": -0.137, "mean_absolute_difference_as_percent_of_the_mean_size": 4.9, "mean_absolute_difference_in_changes_between_members_as_percent_of_their_mean_size": 10.2}, "PBE0-D3(BJ) against r²SCAN+rVV10": {"on_each_member's_sign": {"agree": 3, "disagree": 0}, "on_each_pair's_order": {"agree": 3, "disagree": 0}, "mean_difference": 0.01, "mean_absolute_difference_as_percent_of_the_mean_size": 0.4, "mean_absolute_difference_in_changes_between_members_as_percent_of_their_mean_size": 3.4}}}, {"quantity": "a typical energy of reaction, in eV", "methods_and_checks": ["Plane-wave PAW DFT in VASP 6.6.1, at Γ, in periodic amorphous cells with no surface, which a learned potential quenched or annealed and DFT relaxed. The learned potential PET-MAD searched the bonds, and r²SCAN+rVV10 repeated a few. The other methods are single points at its structures. A molecule H–Y splits across a bond M–X, to give M–Y and X–H. It reacts, with no second one to help it, and energies have no zero-point term. A top is a path's highest saddle, and its barrier counts from the lowest minimum found before it, inside the film. A lowest value is among the few bonds that DFT repeated, and a typical one is a mean over about three near the potential's median. Energies over the free gas include the strain of making room in a cell of fixed volume, which a surface would spare, and which can outweigh the bonds' own energies in a dense film or for a large molecule. At a metal, Y usually ends among several cations, of which M is only one and needn't be the nearest, so a film's different bonds can give much the same products. In a silicate X may have no second Si, so that the reaction there cuts no bridge between two Si. These reactions missed our thin check against measurements: the lowest energies of reaction were about 1.1 eV (530%) too low, the measured ones lay between our lowest and typical ones, and one of three orders was wrong. In small molecules all four functionals put such tops about 0.2 eV (15%) under CCSD(T)'s, so their agreement doesn't bound the error. A typical value is also unsure by about 0.2 eV (11 to 27%), from the choice of bonds. In films with a metal, a harder search moved values by up to 0.4 eV (about half their size), and a large molecule's typical ones by far more."], "members": [{"member": "H₂", "note": "It's over 3 bonds. The potential found a path of this reaction's own at only 15 of 24 random bonds. M and X stay bonded at 3 of them.", "r²SCAN+rVV10": 1.33, "r²SCAN": 1.47, "rev-vdW-DF2": 1.24, "PBE0-D3(BJ)": 1.26}, {"member": "NH₃", "note": "It's over 3 bonds. M and X stay bonded at 3 of them.", "r²SCAN+rVV10": 1.2, "r²SCAN": 1.53, "rev-vdW-DF2": 1.17, "PBE0-D3(BJ)": 1.18}, {"member": "H₂O", "note": "It's over 3 bonds. The potential found a path of this reaction's own at only 11 of 24 random bonds. M and X stay bonded at 3 of them.", "r²SCAN+rVV10": 0.45, "r²SCAN": 0.72, "rev-vdW-DF2": 0.44, "PBE0-D3(BJ)": 0.57}, {"member": "HF", "note": "It's over 2 bonds. The potential found a path of this reaction's own at only 10 of 24 random bonds. M and X stay bonded at 1 of them.", "r²SCAN+rVV10": -0.49, "r²SCAN": -0.3, "rev-vdW-DF2": -0.28, "PBE0-D3(BJ)": -0.36}, {"member": "HCl", "note": "It's over 3 bonds. The potential found a path of this reaction's own at only 5 of 24 random bonds. M and X stay bonded at 1 of them.", "r²SCAN+rVV10": 0.75, "r²SCAN": 1.13, "rev-vdW-DF2": 0.87, "PBE0-D3(BJ)": 0.69}, {"member": "HBr", "note": "It's over 3 bonds. The potential found a path of this reaction's own at only 4 of 24 random bonds. M and X stay bonded at 2 of them.", "r²SCAN+rVV10": 0.51, "r²SCAN": 0.94, "rev-vdW-DF2": 0.65, "PBE0-D3(BJ)": 0.29}], "agreement": {"margin": 0.1, "all methods": {"on_each_member's_sign": {"agree": 6, "disagree": 0}, "on_each_pair's_order": {"agree": 13, "disagree": 1, "too_close_to_tell": 1}}, "r²SCAN against r²SCAN+rVV10": {"on_each_member's_sign": {"agree": 6, "disagree": 0}, "on_each_pair's_order": {"agree": 13, "disagree": 0, "too_close_to_tell": 2}, "mean_difference": 0.29, "mean_absolute_difference_as_percent_of_the_mean_size": 36.8, "mean_absolute_difference_in_changes_between_members_as_percent_of_their_mean_size": 17.9}, "rev-vdW-DF2 against r²SCAN+rVV10": {"on_each_member's_sign": {"agree": 6, "disagree": 0}, "on_each_pair's_order": {"agree": 13, "disagree": 0, "too_close_to_tell": 2}, "mean_difference": 0.0567, "mean_absolute_difference_as_percent_of_the_mean_size": 12.7, "mean_absolute_difference_in_changes_between_members_as_percent_of_their_mean_size": 18.5}, "PBE0-D3(BJ) against r²SCAN+rVV10": {"on_each_member's_sign": {"agree": 6, "disagree": 0}, "on_each_pair's_order": {"agree": 13, "disagree": 0, "too_close_to_tell": 2}, "mean_difference": -0.02, "mean_absolute_difference_as_percent_of_the_mean_size": 13.1, "mean_absolute_difference_in_changes_between_members_as_percent_of_their_mean_size": 20.4}}}]}